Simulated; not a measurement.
{"formula": "CdZn3Te4", "space_group": "P-43m", "property": "thermal expansion", "method": {"name": "the quasi-harmonic approximation to first order (Grüneisen's relation), by finite displacements in r²SCAN+rVV10", "program": "The DFT code for the forces and stresses, with our own scripts for the phonons and their sums", "known_error": "In our test of r²SCAN on 31 insulators without moments, mostly simple and all bonded in three dimensions, the mean coefficient near 300 K was typically 9% from the measured one, and nine in ten were within 20%."}, "notes": ["The phonons are frozen waves at 5 special wavevectors, in supercells of up to 32 atoms, with the crystal pulled and pushed by up to 0.8%.", "The modes and the stiffness are kept as at 0 K, so above 300 K a real crystal's coefficient usually rises further than these do.", "The full quasi-harmonic approximation, which lets the crystal soften as it swells and here, as a simplification, takes each frequency as a straight line in the strain, tends to overshoot in insulators.", "The listed modes are at the volume of 0 K, and their Grüneisen parameters are for pressure from all sides. A single mode's is less sure than a group's, above all at a low frequency.", "Left out are defects, melting and other changes of phase, and any anharmonicity beyond the modes' shift with strain.", "A mean coefficient is over the directions, and at one temperature unless a range is named. The bulk moduli are Reuss's bound. Those at 0 and 300 K are the static lattice's at those temperatures' volumes, so they have only the softening that comes from swelling. The modes are grouped by frequency, and their Grüneisen parameters are weighted by heat capacity. Those, the thermal pressures and any compliances are at the volume of 0 K with zero-point motion, and the mean coefficient is the thermal pressure over three times the modulus there.", "Wavevectors q are in the reciprocal axes of the conventional cell.", "The values leave out spin–orbit coupling.", "The remaining notes are on the crystal's structure and ground state.", "The gap in r²SCAN+rVV10 is typically 20 to 30% too narrow, by our tests.", "With spin–orbit coupling a gap in r²SCAN+rVV10 is usually too narrow, so it needn't be nearer the real one than the gap without."], "structure": {"cell": {"a": 6.192}, "sites": [["Cd", "1a", 0, 0, 0], ["Zn", "3c", 0, 0.5, 0.5], ["Te", "4e", 0.2598, 0.2598, 0.2598]], "relaxed_in": "r²SCAN+rVV10", "starting_structure": "an ordered model of a disordered alloy, made by putting other elements into a structure from the Materials Project or the Crystallography Open Database and relaxing it with the learned potential PET-OMat"}, "values": {"mean_linear_expansion_at_300_K_1e-6_per_K": 7.8, "mean_linear_expansion_by_temperature_1e-6_per_K": {"100 K": 4.8, "200 K": 7.2, "300 K": 7.8, "400 K": 8.0, "500 K": 8.1, "700 K": 8.2, "1000 K": 8.2, "1300 K": 8.3}, "mean_linear_expansion_from_300_to_1000_K_1e-6_per_K": 8.1, "fully_quasi_harmonic_expansion_at_300_K_1e-6_per_K": 8.1, "mean_gruneisen_parameter_at_300_K": 0.85, "mean_frequency_by_third_of_the_modes_cm-1": {"lowest": 50, "middle": 136, "highest": 175}, "gruneisen_parameter_by_third_of_the_modes": {"lowest": -0.6, "middle": 1.4, "highest": 1.8}, "part_of_mean_expansion_by_third_of_the_modes_1e-6_per_K": {"lowest": -1.8, "middle": 4.3, "highest": 5.4}, "thermal_pressure_at_300_K_MPa_per_K": 1.1, "zero_point_swelling_percent_of_volume": 0.33, "volume_at_300_K_Å3_per_atom": 29.91, "density_at_300_K_g_per_cm3": 5.68, "static_bulk_modulus_GPa": 50, "bulk_modulus_at_0_K_GPa": 49, "bulk_modulus_at_300_K_GPa": 48, "heat_capacity_at_constant_pressure_at_300_K_J_per_K_mol_atoms": 24.3, "specific_heat_at_300_K_J_per_g_K": 0.237, "calculated_wavevectors": [{"at": "q = (1/4, 0, 0)", "percent_of_zone": 12.5, "modes_as_cm-1_and_gruneisen_parameter": [[27, -0.3], [27, -0.3], [45, 1.3], [47, -1.4], [47, -1.4], [52, -0.7], [60, -0.9], [61, -1.0], [61, -1.0], [122, 1.4], [133, 1.5], [137, 1.4], [153, 1.4], [153, 1.4], [165, 2.2], [165, 2.2], [168, 1.5], [169, 1.7], [169, 1.7], [169, 2.2], [176, 2.03], [176, 2.03], [183, 1.53], [197, 1.3]]}, {"at": "q = (1/4, 1/4, 0)", "percent_of_zone": 25.0, "modes_as_cm-1_and_gruneisen_parameter": [[27, -0.6], [38, -0.2], [47, -1.4], [52, -0.7], [55, -0.4], [56, -0.9], [61, -0.8], [65, 0.7], [71, 0.0], [118, 1.3], [120, 1.3], [132, 1.3], [152, 1.4], [156, 1.6], [165, 1.9], [165, 2.2], [167, 2.2], [168, 1.4], [170, 1.87], [172, 1.79], [173, 1.9], [180, 1.88], [181, 1.75], [193, 1.36]]}, {"at": "q = (1/2, 1/4, 0)", "percent_of_zone": 25.0, "modes_as_cm-1_and_gruneisen_parameter": [[42, -0.8], [42, -0.5], [51, -0.3], [53, -0.6], [56, -0.1], [57, -0.5], [67, -0.2], [71, -0.2], [92, 1.1], [95, 1.2], [120, 1.3], [125, 1.2], [152, 1.5], [153, 1.5], [163, 1.9], [165, 1.9], [166, 2.1], [169, 2.0], [169, 2.1], [171, 1.49], [176, 2.07], [179, 1.85], [186, 1.68], [189, 1.36]]}, {"at": "q = (1/2, 1/4, 1/4)", "percent_of_zone": 25.0, "modes_as_cm-1_and_gruneisen_parameter": [[37, -1.5], [44, -0.7], [44, -0.9], [50, -0.1], [51, -0.5], [52, -0.9], [61, -0.2], [67, -0.2], [103, 1.0], [106, 1.1], [119, 1.1], [125, 1.1], [155, 1.6], [156, 1.6], [164, 1.9], [166, 1.8], [167, 2.1], [169, 1.6], [169, 1.9], [170, 2.04], [173, 1.92], [180, 1.92], [183, 1.74], [185, 1.43]]}, {"at": "q = (1/2, 1/2, 1/4)", "percent_of_zone": 12.5, "modes_as_cm-1_and_gruneisen_parameter": [[39, -1.3], [39, -1.3], [42, -1.5], [44, -1.2], [49, -0.3], [53, -0.5], [53, -0.5], [55, -0.3], [115, 0.9], [117, 0.9], [117, 0.9], [125, 1.0], [157, 1.6], [157, 1.6], [166, 1.8], [166, 1.6], [167, 2.0], [167, 2.0], [168, 2.1], [176, 1.68], [176, 1.68], [176, 1.88], [176, 2.12], [184, 1.73]]}]}, "ground_state": {"method": "r²SCAN+rVV10", "program": "dft", "energy_above_hull_meV_per_atom": 11, "magnetic_order": "none"}, "notes_on_the_results": {"notes": ["As a check, a set that samples the zone more coarsely (2 special wavevectors, in supercells of up to 32 atoms) gives a mean coefficient of 7.8 × 10⁻⁶/K and a mean Grüneisen parameter of 0.85. Both sets were chosen by the learned potentials PET-OMAD and PET-MAD, which give 9.0 and 8.6 × 10⁻⁶/K for the mean coefficient, on structures that the potentials relaxed and DFT didn't.", "In the coarser set of wavevectors, the Grüneisen parameters of the groups of modes differ by up to 0.02, and their mean frequencies by up to 1%.", "Modes with a negative Grüneisen parameter, which stiffen as the crystal swells, take 2.0 × 10⁻⁶/K from the mean coefficient, which is 20% of what the rest adds. In the coarser set that share is 20%. They lie at 48 cm⁻¹ on average, with 53% of their kinetic energy on Te.", "In DFT the crystal has no imaginary mode at the wavevectors that were calculated for these numbers, near the volume that zero-point motion gives it. It is stable throughout the zone in the learned potentials PET-OMAD, PET-MAD and PET-OMat, on structures that the potentials relaxed and DFT didn't.", "A separate calculation of its harmonic spectrum, by frozen waves, found no imaginary mode at its own wavevectors."]}, "run_times": {"this_property": ["The learned potential PET-OMAD, relaxation, and quasi-harmonic phonons in supercells (8-atom unit cell): 58 s on 4 vCPUs (AMD EPYC).", "The learned potential PET-MAD, relaxation, and quasi-harmonic phonons in supercells (8-atom unit cell): 75 s on 4 vCPUs (AMD EPYC).", "The learned potential PET-OMat, relaxation, and quasi-harmonic phonons in supercells (8-atom unit cell): 61 s on 4 vCPUs (AMD EPYC).", "r²SCAN+rVV10 single point, 8 runs (8 atoms, 5×5×5 k-mesh): 10 to 16 s each on 4 vCPUs (AMD EPYC), summing to 1.8 min.", "r²SCAN+rVV10 single point, 56 runs (32 atoms): from 30 s (24 k-points) to 86 s (36 k-points) on 16 vCPUs, summing to 38 min.", "Together these used 11 vCPU-hours."]}}